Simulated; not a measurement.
{"formula": "Ag2ZnSnTe4", "space_group": "I-4", "property": "point defect", "of": {"defect": "Li on Zn's site"}, "method": {"name": "r²SCAN+rVV10 supercell at one k-point, searched from several starting structures in PBEsol, corrected for its size, and set against HSE06's band edges", "program": "VASP 6.6.1, with our DFT code for the band edges and the permittivity, and pydefect 0.10.1 for the correction", "known_error": "Twenty-four acceptors' levels were 0.26 eV from measured ones on average, and mostly too deep; formation energies were 0.5 eV off for Schottky and Frenkel pairs, nearly all in halides, and a like calculation of neutral oxygen vacancies was 0.8 eV off."}, "notes": ["Charges from +1 to −1 were calculated, in a supercell of 48 atoms whose images lie 11.8 Å apart. There, at one mean-value k-point, away from Γ, VASP relaxed eight defect structures with PBEsol, and then, with r²SCAN+rVV10, the best at each charge that the defect held. A relaxation stops, often at its first step in the second functional, once it is predicted to gain under 4 meV more in the first or 8 meV in the second, and that gain is counted. One that runs out of steps may have up to 50 meV left. The size correction (after Kumagai and Oba) uses a static permittivity of 11.2 to 11.9 by axis, from our DFT code's perturbation theory with r²SCAN. That functional gives this crystal a direct gap of only 0.45 eV, so the permittivity is a rough one, from a coarse k-mesh that avoids the points of high symmetry.", "Only the nearest neighbours are listed, so longer bonds may be left out.", "The remaining notes are on the crystal's structure and ground state.", "The ground state's two gaps alone don't show whether spin–orbit coupling has inverted the bands.", "r²SCAN+rVV10 puts Cu's and Ag's filled d levels too high, so such a compound's gap is typically 0.6 to 1.1 eV too narrow, and can close.", "With spin–orbit coupling a gap in r²SCAN+rVV10 is usually too narrow, unless the bands are inverted, so it needn't be nearer the real one than the gap without."], "structure": {"cell": {"a": 6.388, "c": 12.38}, "sites": [["Ag", "2a", 0, 0, 0], ["Ag", "2c", 0, 0.5, 0.25], ["Zn", "2b", 0, 0, 0.5], ["Sn", "2d", 0, 0.5, 0.75], ["Te", "8g", 0.241, 0.2419, 0.3806]], "relaxed_in": "r²SCAN+rVV10", "starting_structure": "a calculated one, made by putting other elements into a structure from the Materials Project or the Crystallography Open Database and relaxing it with the learned potential PET-OMat"}, "values": {"host_band_gap_eV": 0.88, "stable_charges": [0, -1], "transition_levels": [{"charges": "0/-1", "above_valence_band_eV": 0.04, "below_conduction_band_eV": 0.84, "kind": "shallow acceptor"}], "formation_energy_with_fermi_level_at_valence_band_top_eV": {"0": 0.56, "-1": 0.6}, "formation_energy_with_fermi_level_in_mid_gap_eV": 0.16, "growth_for_these_energies": {"favours_the_defect": "most", "chemical_potentials_from_elements_at_0_K_eV": {"Li": -1.77, "Zn": -1.07}, "in_equilibrium_with": ["the phases into which the crystal would decompose, in its place", "elemental Te", "solid ZnTe from the Materials Project", "solid Li₂Te from the Materials Project"]}}, "ground_state": {"method": "r²SCAN+rVV10", "program": "our DFT code", "energy_above_hull_meV_per_atom": 18, "magnetic_order": "none"}, "notes_on_the_results": {"notes": ["Aligned by the mean electrostatic potential, HSE06's valence-band top lies 0.27 eV below r²SCAN+rVV10's, and its conduction-band bottom 0.19 eV above r²SCAN+rVV10's, whose gap is 0.42 eV with the supercell's settings. These values leave out spin–orbit coupling, which narrows the ground state's gap by 0.18 eV. Unless it is said below, a deep level stays put while those edges move, so its depth changes by that edge's shift.", "The level (0/−1) is shallow: no deeper state of its hole was found by a search that began in PBEsol, and a hydrogen-like model with a calculated band mass of 0.41 free-electron masses binds it by roughly 0.043 eV.", "At a charge of −1, it has 4 Te at 2.67 Å, where Zn had 4 Te at 2.63 Å.", "These energies put the crystal 18 meV per atom above its competing phases of other formulas, which is within the functional's error, so it is taken as level with them, which narrows the chemical potentials' range or fixes them.", "With the Fermi level less than 0.28 eV below the conduction-band bottom its energy is below zero, so it would form until it had pushed the Fermi level back."]}, "run_times": {"this_property": ["Our DFT code, r²SCAN single point, 2 runs (8 atoms): 10 s (36 k-points) and 22 s (144 k-points) on 4 vCPUs.", "Our DFT code, r²SCAN single point with band energies, 2 runs (8 atoms, 5×5×5 k-mesh): 15 s (bands at 3 k-points) and 41 s (bands at 80 k-points) on 4 vCPUs.", "Our DFT code, HSE06 single point with band energies (8 atoms, 75 k-points, bands at 1 k-point): 80 s on 16 vCPUs (AMD EPYC).", "Our DFT code, HSE06 single point (8 atoms, 75 k-points): 65 s on 16 vCPUs (AMD EPYC).", "Our DFT code, r²SCAN single point with band energies (8 atoms, 75 k-points, bands at 4 k-points): 7 s on 4 vCPUs (Intel Xeon 6975P-C).", "Our DFT code, r²SCAN DFPT permittivity and Born charges with their ground state (8 atoms, 32 k-points): 1.8 min on 16 vCPUs (AMD EPYC).", "Our DFT code, r²SCAN DFPT Γ-point phonons with their ground state (8 atoms, 32 k-points): 62 min on 4 vCPUs (Intel Xeon Platinum 8488C).", "pydefect, finite-size charge corrections, 7 runs: 2 to 3 s each on 4 vCPUs (AMD EPYC), summing to 16 s.", "Its runs, timed or not, include those on the perfect crystal, and any on an element, but not those behind its hull of competing phases."]}}